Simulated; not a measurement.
{"formula": "In3AlSb4", "space_group": "I-42m", "property": "point defect", "of": {"defect": "Sb vacancy"}, "method": {"name": "DD-RSH-CAM supercell at one k-point, with the atoms held where r²SCAN+rVV10 left them after a search in PBEsol, and corrected for its size", "program": "Our DFT code for the hybrid's energies, with VASP 6.6.1 for the search and the defect's orbitals, our DFT code for the band gap and the permittivities, and pydefect 0.10.1 for the correction", "known_error": "Seven anion vacancies' levels were 0.2 eV from measured ones on average. Those checks against measurement, and any on this hybrid's levels in the notes, took its energies from VASP, and weren't repeated with our DFT code's, which are used here."}, "notes": ["Charges from +3 to −3 were calculated, in a supercell of 48 atoms whose images lie 12.0 Å apart. There, at one mean-value k-point, away from Γ, VASP relaxed 22 defect structures with PBEsol, and then, with r²SCAN+rVV10, the best at each charge that the defect held. A relaxation stops, often at its first step in the second functional, once it is predicted to gain under 4 meV more in the first or 8 meV in the second, and that gain is counted. One that runs out of steps may have up to 50 meV left. The size correction (after Kumagai and Oba) uses a static permittivity of 15.1 to 15.2 by axis.", "The remaining notes are on the crystal's structure and ground state.", "Without spin–orbit coupling, a narrow gap in r²SCAN+rVV10 of a compound of Sb, Te, Hg or Tl can be too wide as well as too narrow.", "With spin–orbit coupling a gap in r²SCAN+rVV10 is usually too narrow, so it needn't be nearer the real one than the gap without."], "caution": "Some of these results are doubtful; see the notes after them.", "structure": {"cell": {"a": 6.425, "c": 12.845}, "sites": [["In", "2a", 0, 0, 0], ["In", "4d", 0, 0.5, 0.25], ["Al", "2b", 0, 0, 0.5], ["Sb", "8i", 0.2395, 0.2395, 0.3792]], "relaxed_in": "r²SCAN+rVV10", "starting_structure": "a guess, made by putting other elements into another crystal's structure, and relaxing or resizing it with learned potentials"}, "values": {"host_band_gap_eV": 0.91, "stable_charges": [1, -1, -3], "further_charges_may_be_stable": true, "transition_levels": [{"charges": "+1/-1", "above_valence_band_eV": 0.53, "below_conduction_band_eV": 0.38}, {"charges": "-1/-3", "above_valence_band_eV": 0.88, "below_conduction_band_eV": 0.03}]}, "ground_state": {"method": "r²SCAN+rVV10", "program": "our DFT code", "energy_above_hull_meV_per_atom": 1, "magnetic_order": "none"}, "notes_on_the_results": {"notes": ["VASP then ran DD-RSH-CAM on seven of the defect's structures and on the perfect cell, with the atoms held. Those are the states that were stable in r²SCAN or might become so, and the hybrid hasn't tested any other charge. The valence-band top is the perfect cell's highest level, moved by r²SCAN's step from its k-point to the true top, and the gap of 0.9 eV is DD-RSH-CAM's by our DFT code. These values leave out spin–orbit coupling, which narrows the ground state's gap by 0.22 eV. DD-RSH-CAM's share of exact exchange falls from 100% at short range to 8% at long range, which is the inverse of the crystal's electronic permittivity, and is half way between at 0.4 Å. Our DFT code then ran each of VASP's DD-RSH-CAM supercells again, with its own PAW files, starting from VASP's spins, and sought no other spin. The hybrid's energies and forces, the potentials for its size corrections and the perfect cell's levels are all our DFT code's. VASP's runs give only the shapes and heights of the defect's orbitals, which decide whether a state counts, and the atoms' shares of the spin.", "As the Fermi level rises through the gap, the defect's charge goes from +1 to −1, then −3. (+1/−1) lies 0.53 eV above the valence-band top and 0.38 eV below the conduction-band bottom. It takes more than one electron at once, but there the charge 0 lies 0.04 eV higher, so near that a negative U isn't shown. (−1/−3) lies 0.88 eV above the valence-band top and 0.03 eV below the conduction-band bottom. It takes more than one electron at once, but there the charge −2 lies 0.06 eV higher, so near that a negative U isn't shown.", "Counting from the valence-band top, the study from r²SCAN+rVV10's energies, in HSE06's gap of 0.8 eV, has (+1/−1) at 0.45 eV; (−1/−3) at 0.74 eV. That puts (+1/−1) 0.38 eV and (−1/−3) 0.09 eV below HSE06's conduction-band bottom.", "At a charge of +1, its nearest Al (at first 2.67 Å away) moves about 0.5 Å outwards, and its 3 nearest In (at first 2.82 Å away) move by up to 0.5 Å outwards and 0.6 Å inwards. At a charge of −1, one In atom nearby moves 1.2 Å towards the site, and then has 3 Sb at 2.95 to 3.38 Å and 1 Al at 2.99 Å, while 2 other In atoms move 0.6 to 0.7 Å towards the site. At a charge of −3, one In atom nearby moves 2.5 Å, into the empty site, and then has 1 Al at 2.68 Å and 2 In at 2.80 Å.", "That near the conduction-band bottom, and at so high a charge, (−1/−3) may not lie in the gap at all, given the error of the correction for the cell's size.", "At a charge of −3 it has in effect become In on Sb's site beside a vacancy of In. No barrier to that change was calculated, so a plain vacancy may persist, with other levels. Only the nearest neighbours are listed, so longer bonds may be left out."]}, "run_times": {"this_property": ["Our DFT code, r²SCAN DFPT permittivity and Born charges with their ground state (8 atoms, 147 k-points, further k-points of its own for the field's response): 44 s on 16 vCPUs (AMD EPYC).", "Our DFT code, RPA@r²SCAN dielectric matrix at one q-point with its ground state (8 atoms, 4 k-points, 1,106 empty bands, 150 eV screening cutoff): 33 s on 16 vCPUs (AMD EPYC).", "Our DFT code, DD-RSH-CAM single point (8 atoms, 75 k-points): 65 s on 16 vCPUs (AMD EPYC).", "Our DFT code, DD-RSH-CAM's screened stand-in single point with band energies (8 atoms, 75 k-points, bands at 1 k-point): 87 s on 16 vCPUs (AMD EPYC).", "Our DFT code, r²SCAN single point, 2 runs (8 atoms): 7 s (32 k-points) and 11 s (147 k-points) on 4 vCPUs (AMD EPYC).", "Our DFT code, r²SCAN single point with band energies, 3 runs (8 atoms): from 11 s (5×5×5 k-mesh, bands at 3 k-points) to 20 s (5×5×5 k-mesh, bands at 61 k-points) on 4 vCPUs, summing to 48 s.", "Our DFT code, HSE06 single point with band energies (8 atoms, 75 k-points, bands at 1 k-point): 52 s on 16 vCPUs (AMD EPYC).", "Our DFT code, r²SCAN DFPT Γ-point phonons, permittivity and Born charges with their ground state (8 atoms, 147 k-points, further k-points of its own for the field's response): 71 s on 16 vCPUs (AMD EPYC).", "pydefect, finite-size charge corrections, 37 runs: 1 to 3 s each on 4 vCPUs, summing to 89 s.", "Our DFT code, DD-RSH-CAM single point of a supercell, 8 runs (1 k-point): from 59 s (47 atoms) to 4.4 min (47 atoms, spin-polarised) on 4 vCPUs (Intel Xeon), summing to 18 min.", "Its runs, timed or not, include those on the perfect crystal, and the semilocal search for the defect's structures."]}}